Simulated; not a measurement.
{"formula": "C20H24Cl2N8Ru", "space_group": "I4", "property": "effective masses", "method": {"name": "r²SCAN+rVV10 without spin–orbit coupling or phonons, as the bare bands' conductivity masses, averaged over each edge's carriers at 300 K", "program": "The DFT code and BoltzTraP2 26.3.1"}, "notes": ["A carrier's mass is the harmonic mean over directions.", "The distance to the next band is the least at one k-point, among the states within 0.1 eV of the edge.", "A density-of-states mass gives the effective density of states at 300 K, and can lie under the conductivity mass where a band isn't parabolic.", "Values are capped at 50 mₑ. A heavier mass is only rough, and the interpolation's noise can make it far too light.", "Coordinates of k are in the reciprocal axes of the conventional cell."], "caution": "The crystal's structure or ground state is in some doubt; see the notes after the results.", "structure": {"cell": {"a": 11.427, "c": 8.367}, "sites": [["Ru", "2a", 0, 0, -0.0042], ["C", "8c", 0.0089, 0.2923, 0.5192], ["C", "8c", 0.0378, 0.2468, 0.097], ["C", "8c", 0.1148, 0.6677, 0.513], ["C", "8c", 0.1681, 0.1923, 0.9034], ["C", "8c", 0.1974, 0.7168, 0.4098], ["N", "8c", 0.0764, 0.1626, -0.0031], ["N", "8c", 0.0785, 0.3543, 0.1086], ["H", "8c", 0.0164, 0.1986, 0.4962], ["H", "8c", 0.0328, 0.7787, 0.1758], ["H", "8c", 0.0582, 0.3393, 0.427], ["H", "8c", 0.0476, 0.3143, 0.6344], ["H", "8c", 0.125, 0.8002, 0.8231], ["H", "8c", 0.1761, 0.7924, 0.337], ["Cl", "2a", 0, 0, 0.2833], ["Cl", "2a", 0, 0, 0.7123]], "relaxed_in": "r²SCAN+rVV10", "starting_structure": "a measured one from the Crystallography Open Database"}, "values": {"electron_mass_mₑ": 6.0, "electron_masses_by_direction_mₑ": {"in the ab plane": 4.3, "along c": 27}, "electron_density_of_states_mass_mₑ": 10, "effective_density_of_conduction_states_at_300_K_per_cm3": 8.4e+20, "conduction_bottom_at": "zone-boundary point k = (0.5, 0.5, 0)", "distance_to_the_next_conduction_band_eV": 0.01, "hole_mass_mₑ": 29, "hole_masses_by_direction_mₑ": {"in the ab plane": "over 50", "along c": 14}, "hole_density_of_states_mass_mₑ": 20, "effective_density_of_valence_states_at_300_K_per_cm3": 2.3e+21, "valence_top_at": "zone-boundary point k = (0.5, 0.5, 0)", "distance_to_the_next_valence_band_eV": 0.0}, "ground_state": {"method": "r²SCAN+rVV10", "program": "dft", "energy_above_hull_meV_per_atom": 194, "magnetic_order": "none"}, "notes_on_the_results": {"notes": ["Holes, whose edge lies at the zone-boundary point k = (0.5, 0.5, 0): 69 mₑ in the ab plane and 13.7 along c, with a harmonic mean of 29.4. Their density-of-states mass, with all bands and valleys, is 20.4 mₑ. At the edge's own wavevector, the next band lies 0.04 eV lower. Among the states within 0.1 eV of the edge, that vertical distance falls to zero.", "The remaining notes are on the crystal's structure and ground state.", "Its volume ends 7% smaller and its cell's c ends 9% shorter than in the measured structure from which it began. The calculation leaves out thermal and zero-point expansion.", "In our tests on crystals of molecules, so narrow a gap in r²SCAN+rVV10 was typically 25 to 40% narrower than HSE06's."], "on_the_method": {"known_error": "We have no test on crystals of molecules or on bands as narrow as its electrons' and holes', whose masses depend strongly on the functional, and whose real carriers often hop as small polarons."}}, "run_times": {"this_property": ["r²SCAN+rVV10 single point with band energies, 6 runs (55 atoms, 3×3×3 k-mesh): from 10 s (bands at 2 k-points) to 2.4 min (bands at 320 k-points) on 16 vCPUs, summing to 5.7 min.", "BoltzTraP2, band interpolation and Boltzmann transport (55 atoms, 8 bands, 179 irreducible k-points): 4 s on 4 vCPUs (AMD EPYC).", "Together these used 92 vCPU-minutes."]}}